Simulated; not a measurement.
{"film": "amorphous InGaZnO₄ of low density (5.53 g/cm³)", "defect": "an oxygen vacancy", "method": "Plane-wave PAW DFT in VASP 6.6.1, with the potentials In_d, Ga_d_GW, Zn, O and H, at 450 eV, in a periodic amorphous cell of about 72 metal atoms, made self-consistent at the one k-point (¼, ¼, ¼). Each run begins with a rough one in PBEsol, which in a charged cell gives a BRMIX warning, as it starts from neutral atoms. Every run is a single point at a structure that r²SCAN relaxed in our DFT code, in a cell that a learned potential had quenched. A defect's structure is a minimum from a search about one site. It needn't be the lowest there, nor its charge the stable one. The cell has one defect for about 100 O, and a uniform background cancels any charge. Its O are matched to the perfect film's by the least movement, which also names any vacant site, and a distance from the defect is from the nearest of that site and its H. r²SCAN and LAK are meta-GGAs, and HSE06 is a screened hybrid. A quadrupole coupling, as NMR sees it, is C_Q = eQV_zz/h, where V_zz is the largest principal value in size of the electric field gradient at the nucleus, with the atoms at rest and no spin. η is that tensor's asymmetry, from 0 to 1, and near 1 the sign of C_Q means little. Q is 2.85783 for ²H, −25.58 for ¹⁷O, 772 for ¹¹⁵In, 107 for ⁷¹Ga and 122 for ⁶⁷Zn, in mb (Pyykkö, Mol. Phys. 116, 1328, 2018), the last good to 8%. The cores are frozen, so their polarisation is left out. The atoms described are any H, any hydroxyl's O, the nearest metal to any H on metal and, where electrons are trapped, the nearby metal or pair of metals whose spheres gain most s electrons in r²SCAN. Beside an H, those must also match the metals that hold the electrons in our DFT code. If that leaves no O or no metal, the most changed one is added, which is that within 4 Å whose 1s level the defect moves most, up or down. In, Ga and Zn count as bonded to O within 2.65, 2.35 and 2.5 Å, and to H within 2.45, 2.2 and 2.25, and H to O within 1.3.", "film's_making": "The film is modelled by 8 cubic, periodic and stoichiometric cells of 168 atoms, with no surface and no hydrogen of their own. A learned potential cooled each from a melt, at 10 K/ps from 1,900 to 700 K, in a swollen box that it then released, which left it less dense, with wider voids. r²SCAN relaxed the cells to zero pressure, though a cube keeps a shear stress of about 1 GPa, and aged them: it put a vacancy (neutral, and +2) or a proton at each O, or a hydride beside each metal atom, relaxed, undid that and relaxed again, and kept any form that was over 0.04 eV lower with no O–O or metal–metal bond. A wider search can still find lower ones. A sputtered or ALD film isn't made so, and its structure may differ.", "known_errors": "Against PySCF's r²SCAN with all electrons in 11 small molecules, the gradients at In, Ga and Zn were on average 10 to 12% too small with the usual potentials, and 2 to 4% with semicore ones, which free the next s and p shells. With either they were about 4% too small at O, and 3% too large at H. In four cells of amorphous InGaZnO₄, semicore potentials raised In's by 10%, Ga's by 9% and Zn's by 4%. No value here is corrected for that. In five defects' cells with the usual potentials, a cutoff of 600 eV or four k-points moved an element's in r²SCAN by under 1% on average. No larger cell was tried, and no second code has repeated a film.", "lab_check": "Against seven measured couplings of Zn, Ga and O in crystalline oxides and hydroxides, r²SCAN's median miss was 20%, which misses our bar of 15%, LAK's 20% and HSE06's 18%. r²SCAN's were 20 to 26% too small at three Ga, 43% at the one Zn, and up to 17% too large at three O. With semicore potentials, which we tried afterwards, its median miss was 18%. We found none at In or H, or in a film.", "series": "Quadrupole couplings: oxygen vacancies in amorphous InGaZnO₄ of low density (5.53 g/cm³)", "cell": {"name": "cell 1, site 111", "atoms_with_no_defect": "In24 Ga24 Zn24 O96", "side_Å": 13.11, "film's_density_g/cm³": 5.53}, "charge": "+2", "metals_about_the_vacant_site_in_the_perfect_film": "InGa2", "atoms_within_4_Å_of_the_defect_or_described_below,_by_their_numbers_in_this_cell,_xyz_in_Å": "the vacant site: 0.00 0.00 0.00; In 12: -0.80 0.13 -2.16; O 122: -0.02 1.91 -1.41; Ga 29: 1.23 2.16 -0.12; O 125: 1.01 -1.13 -2.13; O 139: -0.18 -1.91 2.14; Zn 51: 2.62 -0.66 -1.06; O 105: 2.74 1.07 -0.15; O 114: 0.51 2.47 1.57; O 95: -2.67 0.02 -1.35; Ga 35: 1.11 -2.68 0.99; O 154: 2.53 -1.66 0.61; O 94: -2.47 1.40 1.41; O 134: -0.06 -3.15 -0.34; O 127: 1.83 -0.03 2.91; Ga 40: -1.32 2.79 1.68; Zn 54: -3.08 1.70 -0.42; Ga 36: 0.05 -2.88 -2.18; O 112: -1.18 -1.77 -3.21; Ga 41: 0.70 -1.21 3.61", "nuclei": [{"nucleus": "¹⁷O of atom 122", "is": "the most changed O within 4 Å", "neighbours_(and_how_many_O_each_metal_has)": "Ga at 1.82 Å (4 O), Zn at 2.02 Å (5 O), In at 2.08 Å (5 O)", "from_the_defect_Å": 2.38, "in_the_perfect_film": "Ga at 1.85 Å (4 O), Zn at 1.94 Å (5 O), In at 2.13 Å (6 O)", "moved_from_there_Å": 0.3, "in_the_perfect_film_in_r²SCAN": {"C_Q_MHz": 4.62, "η": 0.34}, "C_Q_MHz": {"r²SCAN": 5.73, "LAK": 5.28, "HSE06": 5.95}, "η": {"r²SCAN": 0.44, "LAK": 0.42, "HSE06": 0.47}}, {"nucleus": "⁷¹Ga of atom 35", "is": "the most changed metal within 4 Å", "neighbours": "O at 1.79, 1.83, 1.89 and 1.95 Å; nearest metal Zn at 2.82 Å", "from_the_defect_Å": 3.06, "in_the_perfect_film": "O at 1.81, 1.83, 1.85 and 1.86 Å; nearest metal Zn at 2.85 Å", "moved_from_there_Å": 1.26, "in_the_perfect_film_in_r²SCAN": {"C_Q_MHz": 12.6, "η": 0.4}, "C_Q_MHz": {"r²SCAN": -20.0, "LAK": -20.1, "HSE06": -20.9}, "η": {"r²SCAN": 0.46, "LAK": 0.46, "HSE06": 0.46}}], "other_atoms_within_4_Å": {"columns": "the atom (and its neighbours), its distance from the defect in Å, C_Q in MHz in the perfect film in r²SCAN, the same here in r²SCAN, LAK and HSE06, and η here in r²SCAN", "rows": ["In 12 (5 O, was 6 O) 2.30 -158 242 238 257 0.36", "Ga 29 (4 O) 2.48 14.0 19.5 19.4 20.2 0.24", "O 125 (InGaZn2) 2.61 -1.01 1.74 1.70 1.82 0.80", "O 139 (Ga3) 2.87 4.99 4.59 4.26 4.71 0.30", "Zn 51 (4 O) 2.90 -14.0 -10.9 -11.0 -11.5 0.35", "O 105 (InGaZn, was In2GaZn) 2.95 2.92 3.98 3.62 4.21 0.29", "O 114 (InGa2) 2.97 4.22 3.71 3.45 3.85 0.61", "O 95 (In2Zn, was In2Zn2) 2.99 -3.99 -5.19 -4.84 -5.50 0.65", "O 154 (InGaZn) 3.09 -3.86 4.70 4.36 4.86 0.95", "O 94 (Ga2Zn) 3.17 5.57 5.19 4.76 5.36 0.80", "O 134 (Ga2Zn) 3.17 4.78 5.61 5.22 5.80 0.60", "O 127 (In2Ga) 3.44 4.54 5.01 4.58 5.24 0.53", "Ga 40 (4 O) 3.51 12.7 12.3 12.2 12.7 0.34", "Zn 54 (4 O) 3.55 -15.7 -12.0 -12.2 -12.4 0.71", "Ga 36 (5 O) 3.62 -20.7 -18.2 -18.3 -19.0 0.85", "O 112 (InGa2Zn) 3.85 2.32 2.48 2.32 2.59 0.60", "Ga 41 (4 O) 3.87 -10.6 11.7 11.7 12.2 0.73"]}, "run_times": ["r²SCAN ground state, with core levels and field gradients, in VASP, 2 runs (167 to 168 atoms): 456 to 1,008 s each on 16 vCPUs (AMD EPYC, Intel Xeon).", "LAK ground state, with core levels and field gradients, in VASP (167 atoms): 972 s on 16 vCPUs (AMD EPYC).", "HSE06 ground state, with core levels and field gradients, in VASP (167 atoms): 2,023 s on 16 vCPUs (Intel Xeon)."]}